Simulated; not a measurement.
{"formula": "Cu2HgSiTeS3", "space_group": "Cm", "property": "self-trapping of a carrier as a small polaron", "of": {"carrier": "electron"}, "method": {"name": "r²SCAN supercell at one k-point, searched from several distortions in PBEsol, with the carrier's self-interaction avoided by taking its energy from an orbital of the distorted, neutral cell and its forces from a run with a twentieth of it", "program": "VASP 6.6.1, with our DFT code for the permittivities", "known_error": "In 34 cases in oxides and halides, of which only three were free holes, it agreed with measurement on whether a carrier traps itself."}, "notes": ["A starting distortion around a single atom was calculated for Hg, and for no other element.", "Only a few of the crystal's bonds and sites were distorted, so a trap elsewhere isn't ruled out.", "The values leave out spin–orbit coupling.", "The remaining notes are on the crystal's structure and ground state.", "r²SCAN puts Cu's and Ag's filled d levels too high, so such a compound's gap is typically 0.6 to 1.1 eV too narrow, and can close."], "values": {"trapping_energy_eV": 0.0}, "structure": {"cell": {"a": 8.026, "b": 7.975, "c": 6.559, "beta": 125.86}, "sites": [["Cu", "4b", 0, 0.2242, 0], ["Hg", "2a", 0.4974, 0, 0.4831], ["Si", "2a", 0.9566, 0, 0.454], ["Te", "2a", 0.341, 0, 0.7563], ["S", "2a", 0.8876, 0, 0.7272], ["S", "4b", 0.348, 0.2834, 0.2122]], "relaxed_in": "r²SCAN", "starting_structure": "a calculated one from the Open Quantum Materials Database"}, "ground_state": {"method": "r²SCAN", "program": "our DFT code", "energy_above_hull_meV_per_atom": 91, "magnetic_order": "none"}, "notes_on_the_results": {"notes": ["The supercell has 48 atoms, and its images lie 10.3 Å apart. In that cell, at one mean-value k-point, away from Γ, VASP relaxed one starting distortion with PBEsol, in which it never bound the electron, and then that one with r²SCAN. In r²SCAN, at that k-point, the undistorted cell's lowest empty orbital is 50% on Hg, 25% on S, 14% on Te and 7% on Si, counting only what lies within spheres about the atoms, which would miss much of it if it is s-like.", "No self-trapped electron was found. From the likeliest starting structure it spread too far to count as localised in both functionals, even when the forces that it exerts on the atoms were artificially increased. So the trapping energy is given as 0. A large polaron, wider than the cell, isn't ruled out."]}, "run_times": {"this_property": ["Our DFT code, r²SCAN single point (8 atoms, 60 k-points): 6 s on 4 vCPUs (AMD EPYC 9R45).", "Our DFT code, r²SCAN DFPT Γ-point phonons, permittivity and Born charges with their ground state (8 atoms, 245 k-points, further k-points of its own for the field's response): 90 s on 16 vCPUs (AMD EPYC)."]}}